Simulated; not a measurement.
{"formula": "Ir2ZrIn", "space_group": "I4/mmm", "property": "orbital make-up of the electronic states", "method": {"name": "r²SCAN, with Löwdin's projections of the states", "program": "our DFT code", "known_error": "In our tests on 61 crystals, our DFT code and VASP agreed within 0.05 eV on a centre and 1 point on a share nine times in ten, but another choice of orbitals often changes a share by 10 to 60% of itself, and typically moves a centre by 0.1 eV, or by 0.3 for an early metal's d and 0.7 for a metal's p."}, "notes": ["Our DFT code projects the states on free atoms' orbitals, made orthogonal by Löwdin's method, and our own script averages over energy, so counts and shares are approximate.", "A shell's centre is the mean energy of the middle 80% of its filled states, over all its element's atoms, and its marks are the means around their 10% and 90% points. Its count includes its share of the bonds, so a formally empty shell has one too.", "Energies are from the Fermi level, and states are counted down to −12 eV, or −17 for Zr 4d, In 5s and In 5p. A shell may have gaps between its marks, so its centre is a mean and needn't be a level. Weight in a distant band can pull a mark far out, and the centre too.", "Densities of states are of both spins, and are converged to about 5%, except beside narrow peaks and in dips. Those at the Fermi level are averaged over about 0.1 eV, so beside a steep edge they take in its tail.", "The rest of the states lies in shells that aren't named, such as most elements' outer s, or in no orbital, as between the atoms. Most metals' empty p shells aren't projected on, so their neighbours' counts and shares take in part of that weight.", "These states are calculated without spin–orbit coupling, which would split In 5p and Ir 5d."], "structure": {"cell": {"a": 4.329, "c": 7.295}, "sites": [["Ir", "4d", 0, 0.5, 0.25], ["Zr", "2a", 0, 0, 0], ["In", "2b", 0, 0, 0.5]], "relaxed_in": "r²SCAN", "starting_structure": "a calculated one from the Alexandria database"}, "values": {"filled_shells": {"Ir 5d": {"electrons_per_atom": 8.0, "centre_eV": -2.87, "lower_mark_eV": -4.7, "upper_mark_eV": -1.3}, "Zr 4d": {"electrons_per_atom": 2.9, "centre_eV": -3.26, "lower_mark_eV": -6.0, "upper_mark_eV": -1.0}, "In 5s": {"electrons_per_atom": 1.1, "centre_eV": -6.98, "lower_mark_eV": -8.7, "upper_mark_eV": -1.9}, "In 5p": {"electrons_per_atom": 2.3, "centre_eV": -3.93, "lower_mark_eV": -6.3, "upper_mark_eV": -1.0}}, "states_at_the_fermi_level_per_eV_per_atom": 0.23, "mean_states_per_eV_per_atom_in_ranges_from_the_fermi_level": {"−1.5 to 0 eV": 0.56, "−0.3 to 0 eV": 0.25, "0 to 0.3 eV": 0.23, "0 to 1.5 eV": 0.51}, "shares_at_the_fermi_level_percent": {"Ir 5d": 44, "Zr 4d": 27, "In 5p": 17, "In 5s": 2, "the rest": 10}, "states_at_the_fermi_level_per_eV_per_atom_of_its_element": {"Ir 5d": 0.2, "Zr 4d": 0.25, "In 5s": 0.023, "In 5p": 0.16}}, "ground_state": {"method": "r²SCAN", "program": "our DFT code", "energy_above_hull_meV_per_atom": 0, "magnetic_order": "none"}, "notes_on_the_results": {"notes": ["Within 1.5 eV of the Fermi level the density of states, per eV and atom and averaged over about 0.1 eV, is highest (1.57) at +1.20 eV. It stays above half of that from +1.07 to +1.38 eV. Within 1.5 eV of the Fermi level it is lowest (0.22) at +0.15 eV.", "The remaining notes are on the crystal's structure and ground state.", "The crystal's relaxation began in space group Fm-3m with 4 atoms in the primitive cell, and didn't keep that symmetry."]}, "run_times": {"this_property": ["Our DFT code, r²SCAN single point with density of states (4 atoms, 10×10×10 k-mesh, 18×18×18 k-mesh for the density of states): 33 s on 4 vCPUs (Intel Xeon)."]}}